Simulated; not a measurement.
{"defect": "a vacancy of O", "place": "1.8 Å into the monoclinic ZrO₂ from interface 2, monoclinic ZrO₂(001) over amorphous SiO₂", "stack": "monoclinic ZrO₂(001) on amorphous SiO₂", "series": ["the O vacancy in a stack of monoclinic ZrO₂(001) on amorphous SiO₂, by its depth at interface 2, monoclinic ZrO₂(001) over amorphous SiO₂"], "model": "The clean cell has 267 atoms and is 11.6 × 11.7 Å in the plane. It repeats 13 Å of monoclinic ZrO₂ and 14 Å of amorphous SiO₂, with no vacuum. The periodic stack has 13 Å of monoclinic ZrO₂(001), at its own lattice, and 14 Å of amorphous SiO₂, with two abrupt interfaces and no hydrogen. The glass was melted and quenched between the crystal's faces, with springs to keep the crystal whole, on the learned potential NEP89, and then annealed on the learned potential PET-MAD, while a restraint kept the layers from polarising along the normal. This one was chosen from 8 that r²SCAN relaxed, by their energies, gaps, built-in fields and odd coordinations. It was made with Hf, of which Zr then replaced all. r²SCAN aged it by keeping whichever of 419 local disturbances lowered it, and relaxed its atoms and its period. It is one model of many possible local structures.", "method": "Plane-wave PAW DFT in our DFT code, with waves that fade out about a cutoff of 510 eV and end at 561, the one k-point (¼, ¼, ¼) and 0.01 eV of Gaussian smearing. The meta-GGA r²SCAN and the screened hybrid HSE06 each relaxed all the atoms, at a fixed lattice. The learned potential PET-MAD, which knows no charge, relaxed 34 starts near this site and proposed 6 forms. Rough neutral single points, and then the relaxed states' orbitals, suggested which charges could be stable with the Fermi level between about -0.6 and 6.8 eV on HSE06's scale below. No charge past ±4 was tried, nor past ±2 in a cell that differs from the clean one only by an O atom or an added H. r²SCAN relaxed the likeliest forms, and some that were built by rule, with the charge +2, +1, 0, −1 or −2. In each charge that it held, it also relaxed any new form among the lowest two that another learned potential found from those forms and 32 or more distortions. That search had two rounds, whose starts and forms are counted together, repeats included. The second had more and other distortions, and handed up to twice as many forms to r²SCAN. HSE06 relaxed the lowest of them and further starts, with the charge +2, +1, 0, −1 or −2. Each charge's lowest state was then solved again, in every functional, with a free spin and a search for lower electronic states. A charge counts only if it stays at the defect. Its periodic images are removed by this study's own solution of Komsa and Pasquarello's model, with a Gaussian charge and a fitted dipole between layers of calculated permittivity, lined up at the far atoms. As a check, HSE06 relaxed each state again in a cell of twice the area, without that search. A layer's band edges are calculated apart, in the same functional on a k-mesh, and lined up by the potential at its inner atoms. They are the bulk material's, and lack a thin layer's confinement, though a monolayer's are those of the lone sheet. A crystal's have r²SCAN's shift from spin–orbit coupling, which nothing else has, and a glass's lie in the tails of its bands. No energy has vibrations or temperature.", "known_errors": "Against 10 measured levels of dangling bonds at Si and SiC under SiO₂, HSE06 was 0.58 eV off on average (28% of the gap). That failed our check, as it did no better between like cases than predicting no change. On Si its +1/0 levels were on average 0.31 eV too low (28%), and its 0/−1 levels 0.13 eV too high (12%). On SiC those of a C adatom over a second-layer C, which may not be the measured centre, were 2.01 eV too high (62%). Against 46 measured levels of main-group defects in bulk crystals, placed in the middle of such stacks' channels, HSE06 gave a value for 43, and was 0.13 eV off on average (7% of the gap). That missed our marks, but beat predicting no change between like cases. Against 24 measured levels of transition metals placed likewise, HSE06 was 0.18 eV off on average (13% of the gap). That passed our check. Against 9 measured levels in insulators, which are less surely assigned, HSE06 gave a value for 7, and was 0.54 eV off on average (8% of the insulator's calculated gap), mostly too low. That missed our marks, but beat predicting no change between like cases. Against 36 measured valence offsets at insulators, HSE06 was 0.73 eV off on average (36% of their size), mostly too low. That missed our marks, but beat predicting no change between like cases. HSE06's isotropic hyperfine couplings were a median of 22% from 9 measured ones. That missed our marks, but beat predicting no change between like cases. A 4×4 k-mesh moved r²SCAN's formation energies of seven defects by up to 0.03 eV (about 1%) in a stack on Si that is 12 Å wide, and a Si vacancy's by 0.18 eV (about 5%) in one of 11 Å. The search for forms had one round unless the method says two, and it can miss a lower one, above all in a glass. After one round, a harder search put some charge over 0.1 eV lower in r²SCAN in 18 of 70 random defects, by 0.55 eV on average (19% of those formation energies) and up to 1.3. After two, a third round did so in 8 of 50 others, by 0.47 eV on average (23% of those formation energies) and up to 1.0. A state with fewer than two unpaired electrons had our DFT code's light search for lower electronic states, and its standard one lowered none of 180 such states. In 139 defects, VASP's r²SCAN levels on the same structures differed by 0.02 eV on average (0.8% of the first layer's HSE06 gap).", "notes": ["A cell of twice the area moves HSE06's energy of charge +2 by +0.15 eV, so the values aren't converged to better than that.", "In a cell of twice the area, charge +2 relaxed to other bonds, which is part of its change there.", "At a level outside the gap of monoclinic ZrO₂, one of the two charges would in time give its carrier to those bands. It stays at the defect here, since this thin cell's gap is wider or its own atoms hold it."], "conventions": "Edges, levels and orbitals count from each functional's own valence edge of monoclinic ZrO₂, where that layer comes nearest to the defect. A formation energy has the Fermi level there, and exchanges atoms with O₂ molecules. Atoms keep their numbers in the clean stack. The near atoms' places count from the defect's centre, with z across the layers. Each is at its periodic image nearest that, so a bond may cross the cell's edge. An IAO charge is an atom's charge in our DFT code's intrinsic atomic orbitals. A distortion includes any shift of whole layers against each other, which so small a cell can exaggerate.", "the_site_in_the_clean_stack_in_HSE06": {"atoms": [{"atom": "O126", "bonds_angstrom": ["Zr 2.061", "Zr 2.072", "Zr 2.207"], "bond_angles_degrees": [107.8, 114.8, 136.5], "iao_charge": -0.81}], "distances_between_its_neighbours_angstrom": [3.46, 3.6, 3.84]}, "band_edges_eV": {"HSE06": {"monoclinic ZrO₂": {"valence": 0.0, "conduction": 5.21}, "amorphous SiO₂": {"valence": -0.62, "conduction": 6.85}}, "HISS": {"monoclinic ZrO₂": {"valence": 0.0, "conduction": 6.04}, "amorphous SiO₂": {"valence": -0.68, "conduction": 7.86}}, "TASK": {"monoclinic ZrO₂": {"valence": 0.0, "conduction": 4.91}, "amorphous SiO₂": {"valence": -0.53, "conduction": 7.96}}, "r²SCAN": {"monoclinic ZrO₂": {"valence": 0.0, "conduction": 4.15}, "amorphous SiO₂": {"valence": -0.46, "conduction": 5.9}}, "G₀W₀ from HSE06, in the bulk crystal, on HSE06's scale, with no like correction to the defect's levels": {"known_error": "G₀W₀'s edges aren't shown to be better than the hybrids'. It has no vertex terms or vibrations, its gap of Si is 1.41 eV, or 26% over the 1.12 measured at room temperature, and a start from r²SCAN made seven crystals' gaps 6 to 15% narrower.", "monoclinic ZrO₂": {"valence": -0.73, "conduction": 5.27}}}, "lowest held charges as the Fermi level rises through the gap of monoclinic ZrO₂": {"HSE06": ["+2", "+1", "0"], "HISS": ["+2", "+1", "0", "−1"], "TASK": ["+2", "+1", "0", "−1", "−2"], "r²SCAN": ["+2", "+1", "0"]}, "charge_transition_levels": [{"charges": "+2/+1", "eV": {"HSE06": 4.12, "HISS": 4.76, "TASK": 3.7, "r²SCAN": 3.45}, "against monoclinic ZrO₂": {"in the gap": ["HSE06", "HISS", "TASK", "r²SCAN"]}, "in_HSE06": {"both_charges_can_be_the_lowest": true, "mass_weighted_distortion_angstrom_root_u": 13.6, "note": "The two charges differ in their bonds, so the distortion and any relaxation energy include that rebonding, which may have a barrier.", "from the edges of monoclinic ZrO₂, eV": {"over_valence": 4.12, "under_conduction": 1.09}, "from the edges of amorphous SiO₂, eV": {"over_valence": 4.74, "under_conduction": 2.73}, "at the fixed atoms of charge +2": {"vertical_level_eV": 5.26, "relaxation_energy_eV": 1.14}, "at the fixed atoms of charge +1": {"vertical_level_eV": 2.45, "relaxation_energy_eV": 1.67}, "eV in a cell of twice the area": 3.98}}, {"charges": "+1/0", "eV": {"HSE06": 4.18, "HISS": 4.81, "TASK": 3.84, "r²SCAN": 3.46}, "against monoclinic ZrO₂": {"in the gap": ["HSE06", "HISS", "TASK", "r²SCAN"]}, "in_HSE06": {"both_charges_can_be_the_lowest": true, "mass_weighted_distortion_angstrom_root_u": 2.8, "from the edges of monoclinic ZrO₂, eV": {"over_valence": 4.18, "under_conduction": 1.03}, "from the edges of amorphous SiO₂, eV": {"over_valence": 4.8, "under_conduction": 2.67}, "at the fixed atoms of charge +1": {"vertical_level_eV": 5.14, "relaxation_energy_eV": 0.96}, "at the fixed atoms of charge 0": {"vertical_level_eV": 3.15, "relaxation_energy_eV": 1.03}, "eV in a cell of twice the area": 4.17}}, {"charges": "0/−1", "eV": {"HSE06": 5.22, "HISS": 6.02, "TASK": 4.79, "r²SCAN": 4.36}, "against monoclinic ZrO₂": {"over the conduction edge": ["HSE06", "r²SCAN"], "in the gap": ["HISS", "TASK"]}, "in_HSE06": {"both_charges_can_be_the_lowest": true, "mass_weighted_distortion_angstrom_root_u": 2.2, "from the edges of monoclinic ZrO₂, eV": {"over_valence": 5.22, "under_conduction": -0.01}, "from the edges of amorphous SiO₂, eV": {"over_valence": 5.84, "under_conduction": 1.63}, "at the fixed atoms of charge −1": {"vertical_level_eV": 4.44, "relaxation_energy_eV": 0.78}, "eV in a cell of twice the area": 5.2}}, {"charges": "−1/−2", "eV": {"HSE06": 5.32, "HISS": 6.1, "TASK": 4.81}, "against monoclinic ZrO₂": {"over the conduction edge": ["HSE06", "HISS"], "in the gap": ["TASK"]}, "in_HSE06": {"both_charges_can_be_the_lowest": true, "note": "The two charges differ in their bonds, so the distortion and any relaxation energy include that rebonding, which may have a barrier.", "from the edges of monoclinic ZrO₂, eV": {"over_valence": 5.32, "under_conduction": -0.11}, "from the edges of amorphous SiO₂, eV": {"over_valence": 5.94, "under_conduction": 1.54}, "at the fixed atoms of charge −2": {"vertical_level_eV": 4.49, "relaxation_energy_eV": 0.83}, "eV in a cell of twice the area": 5.33}}], "U = E(q+1) + E(q−1) − 2E(q), in eV, by q": {"+1": {"HSE06": 0.06, "HISS": 0.06, "TASK": 0.14, "r²SCAN": 0.02}, "0": {"HSE06": 1.04, "HISS": 1.2, "TASK": 0.95, "r²SCAN": 0.89}, "−1": {"HSE06": 0.1, "HISS": 0.09, "TASK": 0.02}}, "charge_states": [{"charge": "+2", "formation_energy_eV": {"HSE06": -1.87, "HISS": -2.75, "r²SCAN": -0.28}, "in_HSE06": {"net_spin_moment_mu_B": 0, "atoms": [{"atom": "Zr4", "bonds_angstrom": {"O131": 1.972, "O209": 1.985, "O120": 2.09, "O203": 2.11, "O137": 2.232, "O101": 2.294}, "iao_charge": 1.62, "iao_charge_in_the_clean_stack": 1.65}, {"atom": "Zr8", "bonds_angstrom": {"O143": 2.033, "O113": 2.097, "O234": 2.151, "O95": 2.248, "O102": 2.367, "O212": 2.384, "O203": 2.502, "O134": 2.528}, "iao_charge": 1.7, "iao_charge_in_the_clean_stack": 1.65}, {"atom": "Zr14", "bonds_angstrom": {"O87": 2.018, "O95": 2.042, "O71": 2.044, "O101": 2.105, "O112": 2.222, "O65": 2.246}, "iao_charge": 1.59, "iao_charge_in_the_clean_stack": 1.61}], "distances_across_the_defect_angstrom": {"Zr4–Zr14": 3.85, "Zr8–Zr14": 3.9, "Zr4–Zr8": 4.19}, "new_bonds_angstrom": {"Zr8–O134": 2.53, "Zr8–O203": 2.5, "O139–Si180": 1.92}, "largest_move_of_a_host_atom_angstrom": {"within 5 Å": 1.65, "beyond": 0.66}, "localised_orbitals": [{"eV": 4.91, "spin": "both", "filling": 0.0, "share_on_the_near_atoms": 0.53, "largest_shares": {"Zr10": 0.12, "Zr14": 0.1, "Zr5": 0.08, "Zr8": 0.08}}], "included_correction_for_periodic_images_eV": 0.18, "near_atoms_angstrom": {"O203": [-0.06, 0.17, -1.45], "O95": [0.0, -1.84, 1.18], "Zr4": [-0.25, 2.13, -0.69], "O101": [-1.61, 1.27, 0.95], "Zr8": [1.32, -1.76, -0.64], "Zr14": [-1.03, -0.36, 2.15], "O87": [0.73, 0.5, 2.66], "O131": [1.69, 2.23, -1.0], "O112": [-2.69, -1.12, 0.88], "O102": [2.78, -0.86, 1.0], "O212": [-0.75, -2.72, -1.33], "O137": [-2.28, 1.8, -1.57], "O143": [2.88, -0.78, -1.51], "O134": [0.92, -1.32, -3.1], "Zr10": [-3.43, 0.67, -0.12], "O251": [-3.05, -0.86, -1.59], "O120": [-0.32, 3.57, 0.82], "O113": [1.91, -3.39, 0.53], "O65": [-1.54, 1.21, 3.67], "O209": [-0.85, 3.72, -1.71], "O234": [1.87, -3.31, -2.02], "O71": [-2.37, -1.22, 3.42]}}, "change of HSE06's formation energy in a cell of twice the area, eV": 0.15, "higher_forms_without_the_electronic_search": {"r²SCAN": [{"eV_higher": 1.03, "net_spin_moment_mu_B": 0, "new_bonds_angstrom": {"Zr2–O96": 2.26, "Zr5–O95": 2.37, "Zr8–O123": 2.16, "Zr8–O204": 2.14, "O139–Si180": 1.89}, "broken_bonds_angstrom": {"Zr5–O239": 3.42, "Zr8–O95": 4.14, "Zr8–O212": 4.22}}]}}, {"charge": "+1", "formation_energy_eV": {"HSE06": 2.25, "HISS": 2.0, "r²SCAN": 3.17}, "in_HSE06": {"net_spin_moment_mu_B": 1, "atoms": [{"atom": "Zr4", "bonds_angstrom": {"O203": 1.939, "O131": 1.95, "O209": 2.093, "O120": 2.22, "O101": 2.278, "O137": 2.432}, "iao_charge": 1.52, "iao_charge_in_the_clean_stack": 1.65}, {"atom": "Zr8", "bonds_angstrom": {"O143": 2.028, "O113": 2.051, "O234": 2.168, "O95": 2.197, "O102": 2.302, "O212": 2.323}, "iao_charge": 1.48, "iao_charge_in_the_clean_stack": 1.65}, {"atom": "Zr14", "bonds_angstrom": {"O87": 2.021, "O95": 2.041, "O71": 2.101, "O101": 2.107, "O112": 2.241, "O65": 2.265}, "iao_charge": 1.46, "iao_charge_in_the_clean_stack": 1.61}], "distances_across_the_defect_angstrom": {"Zr8–Zr14": 3.63, "Zr4–Zr14": 3.64, "Zr4–Zr8": 4.03}, "largest_move_of_a_host_atom_angstrom": {"within 5 Å": 0.49, "beyond": 0.24}, "hirshfeld_spins": {"Zr8": 0.31, "Zr14": 0.21, "Zr4": 0.2}, "hyperfine_couplings_MHz": [{"atom": "Zr8", "isotope": "Zr-91", "isotropic": -78.2, "principal_values": [-105.7, -69.1, -59.8]}, {"atom": "Zr4", "isotope": "Zr-91", "isotropic": -71.8, "principal_values": [-91.6, -63.6, -60.1]}, {"atom": "Zr14", "isotope": "Zr-91", "isotropic": -17.9, "principal_values": [-32.5, -13.1, -8.0]}, {"atom": "O101", "isotope": "O-17", "isotropic": -13.2, "principal_values": [-21.7, -9.1, -8.9]}], "localised_orbitals": [{"eV": 2.94, "spin": "up", "filling": 1.0, "share_on_the_near_atoms": 0.88, "largest_shares": {"Zr8": 0.26, "Zr4": 0.15, "Zr14": 0.15, "O95": 0.08}}, {"eV": 4.83, "spin": "down", "filling": 0.0, "share_on_the_near_atoms": 0.79, "largest_shares": {"Zr8": 0.21, "Zr14": 0.18, "Zr4": 0.13, "O101": 0.06}}], "included_correction_for_periodic_images_eV": 0.04, "near_atoms_angstrom": {"Zr4": [-0.22, 1.97, -0.65], "Zr8": [1.19, -1.8, -0.39], "Zr14": [-1.02, -0.31, 2.07], "O101": [-1.71, 1.35, 0.95], "O95": [-0.05, -1.97, 1.41], "O203": [-0.23, 0.94, -2.3], "O131": [1.72, 2.07, -0.77], "O87": [0.71, 0.53, 2.69], "O212": [-0.8, -2.62, -1.25], "O112": [-2.71, -1.09, 0.82], "O102": [2.71, -0.88, 1.07], "O143": [2.58, -0.76, -1.44], "O137": [-2.49, 1.91, -1.54], "Zr10": [-3.51, 0.71, -0.16], "O251": [-3.09, -0.8, -1.67], "O134": [0.58, -1.12, -3.46], "O120": [-0.36, 3.58, 0.87], "O113": [1.87, -3.46, 0.6], "O234": [1.66, -3.15, -2.03], "O209": [-0.75, 3.74, -1.64], "O65": [-1.56, 1.21, 3.66], "O71": [-2.36, -1.24, 3.39]}}, "change of HSE06's formation energy in a cell of twice the area, eV": 0.01, "higher_forms_without_the_electronic_search": {"r²SCAN": [{"eV_higher": 0.12, "net_spin_moment_mu_B": 1, "new_bonds_angstrom": {"Zr8–O203": 2.7, "O139–Si180": 2.04}}]}}, {"charge": "0", "formation_energy_eV": {"HSE06": 6.43, "HISS": 6.82, "r²SCAN": 6.63}, "in_HSE06": {"net_spin_moment_mu_B": 0, "atoms": [{"atom": "Zr4", "bonds_angstrom": {"O203": 1.94, "O131": 1.945, "O209": 2.196, "O120": 2.274, "O101": 2.348, "O137": 2.521, "Zr8": 3.816}, "iao_charge": 1.41, "iao_charge_in_the_clean_stack": 1.65}, {"atom": "Zr8", "bonds_angstrom": {"O143": 2.042, "O113": 2.127, "O95": 2.186, "O234": 2.213, "O102": 2.287, "O212": 2.354, "Zr4": 3.816}, "iao_charge": 1.38, "iao_charge_in_the_clean_stack": 1.65}, {"atom": "Zr14", "bonds_angstrom": {"O87": 2.017, "O95": 2.031, "O101": 2.124, "O71": 2.208, "O112": 2.267, "O65": 2.335}, "iao_charge": 1.32, "iao_charge_in_the_clean_stack": 1.61}], "distances_across_the_defect_angstrom": {"Zr8–Zr14": 3.46, "Zr4–Zr14": 3.46, "Zr4–Zr8": 3.82}, "largest_move_of_a_host_atom_angstrom": {"within 5 Å": 0.27, "beyond": 0.13}, "localised_orbitals": [{"eV": 3.53, "spin": "both", "filling": 1.0, "share_on_the_near_atoms": 0.89, "largest_shares": {"Zr8": 0.24, "Zr4": 0.21, "Zr14": 0.2, "O101": 0.05}}], "included_correction_for_periodic_images_eV": 0.0, "near_atoms_angstrom": {"Zr4": [-0.18, 1.86, -0.63], "Zr8": [1.13, -1.71, -0.35], "Zr14": [-0.98, -0.27, 1.98], "O95": [-0.05, -2.0, 1.46], "O101": [-1.82, 1.42, 0.99], "O203": [-0.21, 1.12, -2.43], "O131": [1.75, 2.08, -0.79], "O87": [0.7, 0.54, 2.73], "O143": [2.56, -0.72, -1.43], "O212": [-0.84, -2.63, -1.24], "O102": [2.71, -0.88, 1.09], "O112": [-2.75, -1.1, 0.82], "O137": [-2.52, 1.88, -1.56], "Zr10": [-3.52, 0.71, -0.16], "O251": [-3.12, -0.81, -1.68], "O134": [0.54, -1.06, -3.45], "O120": [-0.34, 3.56, 0.87], "O113": [1.85, -3.46, 0.63], "O234": [1.62, -3.1, -2.01], "O209": [-0.78, 3.74, -1.61], "O65": [-1.58, 1.23, 3.67], "O71": [-2.37, -1.25, 3.38]}}, "change of HSE06's formation energy in a cell of twice the area, eV": 0.0}, {"charge": "−1", "formation_energy_eV": {"HSE06": 11.65, "HISS": 12.83, "r²SCAN": 10.99}, "in_HSE06": {"net_spin_moment_mu_B": 1, "atoms": [{"atom": "Zr4", "bonds_angstrom": {"O203": 1.963, "O131": 2.024, "O209": 2.266, "O120": 2.338, "O101": 2.35, "O137": 2.361, "Zr8": 3.777}, "iao_charge": 1.26, "iao_charge_in_the_clean_stack": 1.65}, {"atom": "Zr8", "bonds_angstrom": {"O143": 2.045, "O113": 2.14, "O95": 2.178, "O234": 2.224, "O102": 2.282, "O212": 2.374, "Zr4": 3.777}, "iao_charge": 1.38, "iao_charge_in_the_clean_stack": 1.65}, {"atom": "Zr14", "bonds_angstrom": {"O87": 2.024, "O95": 2.034, "O101": 2.112, "O71": 2.258, "O112": 2.283, "O65": 2.371}, "iao_charge": 1.28, "iao_charge_in_the_clean_stack": 1.61}, {"atom": "Zr10", "bonds_angstrom": {"O137": 2.094, "O127": 2.11, "O101": 2.156, "O96": 2.194, "O112": 2.195, "O251": 2.199, "O193": 2.287}, "iao_charge": 1.48, "iao_charge_in_the_clean_stack": 1.63}], "distances_across_the_defect_angstrom": {"Zr4–Zr14": 3.36, "Zr8–Zr14": 3.43, "Zr4–Zr8": 3.78}, "largest_move_of_a_host_atom_angstrom": {"within 5 Å": 0.26, "beyond": 0.1}, "hirshfeld_spins": {"Zr4": 0.33, "Zr10": 0.25, "Zr14": 0.07}, "hyperfine_couplings_MHz": [{"atom": "Zr10", "isotope": "Zr-91", "isotropic": 40.8, "principal_values": [25.0, 41.6, 55.9]}, {"atom": "Zr4", "isotope": "Zr-91", "isotropic": 11.6, "principal_values": [-0.3, 5.2, 29.8]}, {"atom": "Zr8", "isotope": "Zr-91", "isotropic": 17.1, "principal_values": [13.7, 18.3, 19.2]}, {"atom": "Zr14", "isotope": "Zr-91", "isotropic": 5.7, "principal_values": [3.4, 4.4, 9.2]}], "localised_orbitals": [{"eV": 3.62, "spin": "up", "filling": 1.0, "share_on_the_near_atoms": 0.9, "largest_shares": {"Zr4": 0.22, "Zr14": 0.21, "Zr8": 0.21, "O101": 0.05}}, {"eV": 3.79, "spin": "down", "filling": 1.0, "share_on_the_near_atoms": 0.89, "largest_shares": {"Zr8": 0.25, "Zr14": 0.22, "Zr4": 0.2, "O95": 0.05}}, {"eV": 4.81, "spin": "up", "filling": 1.0, "share_on_the_near_atoms": 0.82, "largest_shares": {"Zr4": 0.26, "Zr10": 0.2, "O101": 0.06, "Zr14": 0.05}}], "included_correction_for_periodic_images_eV": 0.03, "near_atoms_angstrom": {"Zr4": [-0.29, 1.8, -0.63], "Zr8": [1.14, -1.68, -0.35], "Zr14": [-0.97, -0.25, 1.95], "O95": [-0.06, -2.0, 1.44], "O101": [-1.87, 1.45, 1.08], "O203": [-0.17, 1.1, -2.46], "O131": [1.7, 2.13, -0.83], "O87": [0.71, 0.48, 2.81], "O143": [2.57, -0.7, -1.42], "O212": [-0.85, -2.62, -1.26], "O102": [2.72, -0.9, 1.1], "O112": [-2.76, -1.12, 0.84], "O137": [-2.46, 1.92, -1.56], "Zr10": [-3.45, 0.7, -0.18], "O251": [-3.12, -0.85, -1.7], "O120": [-0.37, 3.58, 0.89], "O134": [0.55, -1.08, -3.51], "O113": [1.85, -3.45, 0.62], "O234": [1.63, -3.08, -2.01], "O209": [-0.75, 3.79, -1.61], "O65": [-1.58, 1.23, 3.7], "O71": [-2.39, -1.25, 3.39], "O96": [-4.8, 0.25, 1.5], "O127": [-4.45, 2.5, 0.27], "O193": [-5.47, 0.42, -1.22]}}, "change of HSE06's formation energy in a cell of twice the area, eV": -0.01}, {"charge": "−2", "formation_energy_eV": {"HSE06": 16.97, "HISS": 18.94}, "in_HSE06": {"net_spin_moment_mu_B": 0, "atoms": [{"atom": "Zr4", "bonds_angstrom": {"O203": 1.969, "O131": 1.979, "O209": 2.235, "O120": 2.342, "O101": 2.426, "O137": 2.546, "Zr8": 3.66}, "iao_charge": 1.26, "iao_charge_in_the_clean_stack": 1.65}, {"atom": "Zr8", "bonds_angstrom": {"O143": 2.032, "O102": 2.173, "O95": 2.195, "O113": 2.204, "O234": 2.231, "Zr4": 3.66}, "iao_charge": 1.28, "iao_charge_in_the_clean_stack": 1.65}, {"atom": "Zr14", "bonds_angstrom": {"O95": 2.032, "O87": 2.065, "O101": 2.121, "O112": 2.264, "O71": 2.493, "O65": 2.56}, "iao_charge": 1.05, "iao_charge_in_the_clean_stack": 1.61}, {"atom": "Zr5", "bonds_angstrom": {"O212": 2.009, "O112": 2.033, "O128": 2.068, "O223": 2.114, "O110": 2.183, "O251": 2.198}, "iao_charge": 1.61, "iao_charge_in_the_clean_stack": 1.63}, {"atom": "O239", "bonds_angstrom": {"Si159": 1.637, "Si187": 1.65}, "bond_angles_degrees": [137.9], "iao_charge": -0.92, "iao_charge_in_the_clean_stack": -0.9}, {"atom": "O212", "bonds_angstrom": {"Si187": 1.633, "Zr5": 2.009}, "bond_angles_degrees": [117.8], "iao_charge": -0.88, "iao_charge_in_the_clean_stack": -0.89}], "distances_across_the_defect_angstrom": {"Zr4–Zr14": 3.22, "Zr8–Zr14": 3.27, "Zr4–Zr8": 3.66}, "broken_bonds_angstrom": {"Zr5–O239": 3.16, "Zr8–O212": 2.94}, "largest_move_of_a_host_atom_angstrom": {"within 5 Å": 0.42, "beyond": 0.6}, "localised_orbitals": [{"eV": 3.49, "spin": "both", "filling": 1.0, "share_on_the_near_atoms": 0.9, "largest_shares": {"Zr14": 0.24, "Zr8": 0.22, "Zr4": 0.21, "Zr18": 0.04}}, {"eV": 4.82, "spin": "both", "filling": 1.0, "share_on_the_near_atoms": 0.85, "largest_shares": {"Zr14": 0.19, "Zr4": 0.15, "Zr8": 0.12, "Zr18": 0.09}}], "included_correction_for_periodic_images_eV": 0.11, "near_atoms_angstrom": {"Zr4": [-0.14, 1.82, -0.62], "Zr14": [-0.88, -0.21, 1.77], "Zr8": [1.28, -1.54, -0.3], "O95": [-0.12, -2.05, 1.31], "O101": [-1.89, 1.5, 1.03], "O203": [-0.13, 1.13, -2.47], "O131": [1.76, 2.24, -0.96], "O87": [0.69, 0.32, 3.0], "O143": [2.69, -0.61, -1.43], "O112": [-2.79, -1.07, 0.9], "O102": [2.82, -0.93, 1.11], "O212": [-1.1, -2.74, -1.55], "O137": [-2.49, 1.85, -1.59], "Zr10": [-3.46, 0.72, -0.15], "O251": [-3.17, -0.82, -1.65], "O120": [-0.33, 3.6, 0.89], "O134": [0.48, -1.11, -3.52], "Zr5": [-2.76, -2.61, -0.43], "O234": [1.59, -3.01, -1.95], "O113": [1.91, -3.43, 0.65], "O209": [-0.77, 3.73, -1.6], "O65": [-1.59, 1.29, 3.71], "O71": [-2.4, -1.25, 3.45], "Si187": [-0.96, -4.01, -2.56], "O128": [-2.41, -4.59, 0.06], "O110": [-4.28, -3.17, 1.03], "O223": [-4.39, -3.22, -1.64], "O239": [-2.5, -4.28, -3.1], "Si159": [-3.91, -3.45, -3.2]}}, "change of HSE06's formation energy in a cell of twice the area, eV": 0.0}], "to_add_to_HSE06's_formation_energies_eV": {"with O from monoclinic ZrO₂ that is in equilibrium with the element Zr": -5.4}, "charges_tried_and_not_held": {"r²SCAN": {"−2": "an electron lay in the stack's own empty states, wholly or in part"}}, "agreement_of_the_functionals": {"formation_energies_of_one_sign": "5 of 5"}, "run_times": ["r²SCAN relaxation in our DFT code, 16 runs (266 to 267 atoms): 86 to 1,796 s each on 16 vCPUs (AMD EPYC, Intel Xeon, Intel Xeon 6975P-C).", "search of the defect's forms with the learned potential PET-MAD, 2 runs (266 atoms): 236 to 306 s each on 16 vCPUs (AMD EPYC).", "r²SCAN single point with a search for lower states in our DFT code, 5 runs (266 to 267 atoms): 264 to 1,280 s each on 16 vCPUs (AMD EPYC, Intel Xeon, Intel Xeon Platinum 8488C).", "r²SCAN rough single points on the proposed forms in our DFT code (266 atoms): 269 s on 16 vCPUs (Intel Xeon).", "relaxations with a learned potential, and not DFT, 8 runs (266 atoms): 8 to 20 s each on one shared H100.", "HSE06 relaxation in our DFT code, 4 runs (266 to 267 atoms): 598 to 3,376 s each on 16 vCPUs (AMD EPYC, AMD EPYC 9755, Intel Xeon 6975P-C).", "HSE06 single point with a search for lower states in our DFT code, 12 runs (266 to 267 atoms): 864 to 2,968 s each on 32 vCPUs (AMD EPYC, Intel Xeon).", "HSE06 relaxation in our DFT code, 3 runs (266 atoms): 876 to 1,883 s each on 32 vCPUs (AMD EPYC 9755, Intel Xeon).", "HISS single point with a search for lower states in our DFT code, 5 runs (266 atoms): 977 to 4,882 s each on 32 vCPUs (AMD EPYC, Intel Xeon).", "HISS single point with a search for lower states in our DFT code (267 atoms): 72 s on one H100.", "TASK single point with a search for lower states in our DFT code, 6 runs (266 to 267 atoms): 221 to 1,117 s each on 16 vCPUs (AMD EPYC, Intel Xeon, Intel Xeon 6975P-C).", "HSE06 relaxation in our DFT code (534 atoms): 2,003 s on 60 vCPUs (Intel Xeon).", "HSE06 relaxation in our DFT code, 5 runs (533 atoms): 50 to 128 s each on one H100."]}